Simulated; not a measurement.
{"formula": "CaZnO2", "space_group": "Pna2_1", "property": "point defect", "of": {"defect": "V on Zn's site"}, "method": {"name": "r²SCAN supercell at one k-point, searched from several starting structures in PBEsol, corrected for its size, and set against HSE06's band edges", "program": "VASP 6.6.1, with our DFT code for the band edges and the permittivity, and pydefect 0.10.1 for the correction", "known_error": "Twenty-nine levels of Ti to Cu, nearly all in tetrahedral semiconductors, were 0.2 eV from measured ones on average, but both in gaps of over 3.5 eV were 0.8 too high; formation energies were 0.5 eV off for Schottky and Frenkel pairs, nearly all in halides, and a like calculation of neutral oxygen vacancies was 0.8 eV off."}, "notes": ["Charges from +3 to +1 were calculated, in a supercell of 64 atoms whose images lie 10.3 Å apart. There, at one mean-value k-point, away from Γ, VASP relaxed 15 defect structures with PBEsol, and then, with r²SCAN, the best at each charge that the defect held. A relaxation stops, often at its first step in the second functional, once it is predicted to gain under 4 meV more in the first or 8 meV in the second, and that gain is counted. One that runs out of steps may have up to 50 meV left. The size correction (after Kumagai and Oba) uses a static permittivity of 7.2 to 11.1 by axis.", "Only the nearest neighbours are listed, so longer bonds may be left out.", "The remaining notes are on the crystal's structure and ground state.", "The gap in r²SCAN is typically 20 to 30% too narrow, by our tests."], "caution": "Some of these results are doubtful; see the notes after them.", "values": {"stable_charges": null, "transition_levels": null, "formation_energy_with_fermi_level_at_valence_band_top_eV": null, "formation_energy_with_fermi_level_in_mid_gap_eV": null}, "structure": {"cell": {"a": 6.136, "b": 7.158, "c": 5.151}, "sites": [["Ca", "4a", 0.1047, 0.1218, 0], ["Zn", "4a", 0.0729, 0.6293, 0.019], ["O", "4a", 0.047, 0.6073, 0.4016], ["O", "4a", 0.1031, 0.1405, 0.4508]], "relaxed_in": "r²SCAN", "starting_structure": "a calculated one from the Alexandria database"}, "ground_state": {"method": "r²SCAN", "program": "our DFT code", "energy_above_hull_meV_per_atom": 91, "magnetic_order": "none"}, "notes_on_the_results": {"notes": ["The band edges are HSE06's, by our DFT code, 3.8 eV apart. Aligned by the mean electrostatic potential, HSE06's valence-band top lies 0.80 eV below r²SCAN's, and its conduction-band bottom 0.34 eV above r²SCAN's, whose gap is 2.71 eV with the supercell's settings. Unless it is said below, a deep level stays put while those edges move, so its depth changes by that edge's shift.", "The defect's levels aren't settled, since at a charge of +3 a run didn't finish or didn't settle.", "The study goes on without counting those runs of the defect, so none of the numbers below is settled. As the Fermi level rises through the gap, the defect's charge goes from +3 to +2, then +1, then 0. (+3/+2) lies 1.51 eV above the valence-band top and 2.33 eV below the conduction-band bottom. (+2/+1) lies 2.34 eV above the valence-band top and 1.50 eV below the conduction-band bottom. (+1/0) isn't settled: at a charge of 0, a further electron may well be held like the one before it, but this method can't show by how much. It isn't known whether the defect can turn negative.", "At a charge of +3, it has 4 O at 1.73 Å, where Zn had 4 O at 1.94 to 2.02 Å. At a charge of +2, with one unpaired electron and 92% of the atoms' spin on one V, it has 4 O at 1.80 to 1.84 Å, where Zn had 4 O at 1.94 to 2.02 Å. At a charge of +1, with two unpaired electrons and 96% of the atoms' spin on one V, it has 4 O at 1.89 to 1.94 Å, where Zn had 4 O at 1.94 to 2.02 Å.", "Formation energy, not settled: −0.50 eV with the Fermi level in mid-gap (−5.85 eV at the valence-band top and 1.78 eV or less at the conduction-band bottom), under the conditions of growth that favour the defect most, with chemical potentials, counted from the elements at 0 K, of −2.26 eV for V and 0.00 eV for Zn, in equilibrium with elemental Zn, solid CaO from the Materials Project, solid ZnO from the Materials Project and solid Ca₅V₃O₁₂ from the Materials Project. Where the energy is below zero, the defect would form until it had moved the Fermi level. These energies put the crystal 91 meV per atom above its competing phases of other formulas, so it is taken as level with them, which narrows the chemical potentials' range or fixes them.", "At a charge of +3 the defect can capture an electron from the conduction-band bottom, which frees 2.33 eV. Its luminescence isn't settled, since its levels aren't, so these numbers are only for information. The atoms then move, by 2.9 amu^½ Å in mass-weighted distance, and give 1.10 eV to phonons, so the emission peaks at 1.24 eV. Of that relaxation, 0.30 eV is the correction for the cell's size, mostly for the ions' polarisation beyond it. The motion and its forces are only those within the cell. By the forces that set off that motion, the phonons' mean energy is 78 meV, and so the Huang–Rhys factor is 14. That makes the band 0.69 eV wide at half its height in the cold, and 0.72 eV at 300 K. The two states' parabolas cross 0.35 eV up, which is the classical barrier to capture without light. Any error in HSE06's gap passes into these energies.", "At a charge of +3 at least one starting structure didn't settle, or rearranged the whole cell, and is left out. Where V has a partly filled d or f shell, its levels are less sure, since r²SCAN misplaces such a shell.", "The remaining notes are on the crystal's structure and ground state.", "Another structure of this formula, one built by analogy with a form of SrZnO₂, in space group Pnma, lies 57 meV per atom below the crystal."]}, "run_times": {"this_property": ["Our DFT code, r²SCAN single point (16 atoms, 48 k-points): 12 s on 4 vCPUs (AMD EPYC).", "Our DFT code, HSE06 single point with band energies (16 atoms, 54 k-points, bands at 1 k-point): 81 s on 16 vCPUs (AMD EPYC).", "Our DFT code, r²SCAN single point with band energies (16 atoms, 96 k-points, bands at 4 k-points): 17 s on 4 vCPUs (AMD EPYC).", "Our DFT code, r²SCAN DFPT Γ-point phonons, permittivity and Born charges with their ground state (16 atoms, 72 k-points, further k-points of its own for the field's response): 51 s on 16 vCPUs (AMD EPYC).", "pydefect, finite-size charge corrections, 19 runs: 2 to 3 s each on 4 vCPUs, summing to 41 s.", "Its runs, timed or not, include those on the perfect crystal, and any on an element, but not those behind its hull of competing phases."]}}